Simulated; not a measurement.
{"formula": "AgSb(PO4)2", "space_group": "P-3", "property": "Seebeck coefficient against doping and temperature", "of": {"carriers": "holes"}, "method": {"name": "Boltzmann equation at a constant relaxation time, on r²SCAN's bands with spin–orbit coupling", "program": "The DFT code and BoltzTraP2 26.3.1", "known_error": "In our only tests with gaps over 1 eV in r²SCAN, on three oxides and TiCoSb, whose gaps reach 2.2 eV, it fell short of all 14 measured coefficients, typically by a third."}, "notes": ["BoltzTraP2 interpolated the bands from 82 k-points that symmetry leaves distinct, and misses further points near the edges by about 1 meV.", "Each mass is that of one parabolic band with as many holes and the same conductivity or Seebeck coefficient.", "The values without an axis are for grains of all orientations side by side.", "While one sign of carrier conducts, the coefficient depends on how the relaxation time changes with energy, and not on its length. The second set of values has scattering in proportion to the density of states, which in doped crystals missed measurements by more, nearly always falling short, and sometimes had the wrong sign.", "Doping only moves the Fermi level in the static crystal's bands, which is crude at 10²¹ per cm³. Phonon drag and polarons are left out, and whether the crystal can be so doped or so heated isn't calculated.", "The remaining notes are on the crystal's structure and ground state.", "r²SCAN puts Cu's and Ag's filled d levels too high, so such a compound's gap is typically 0.8 to 1.5 eV too narrow, and can close.", "With spin–orbit coupling a gap in r²SCAN is usually too narrow, so it needn't be nearer the real one than the gap without."], "caution": "Some of these results are doubtful; see the notes after them.", "structure": {"cell": {"a": 4.737, "c": 7.79}, "sites": [["Ag", "1a", 0, 0, 0], ["Sb", "1b", 0, 0, 0.5], ["P", "2d", "1/3", "2/3", 0.2721], ["O", "2d", "1/3", "2/3", 0.0821], ["O", "6g", 0.0422, 0.3488, 0.348]], "relaxed_in": "r²SCAN", "starting_structure": "a calculated one from the Alexandria database"}, "values": {"net_doping_per_cm3": [1e+18, 1e+19, 1e+20, 1e+21], "seebeck_coefficient_microvolt_per_K": {"300 K": [669, 471, 276, 108], "600 K": [765, 566, 369, 184], "900 K": [816, 618, 420, 228]}, "seebeck_coefficient_with_scattering_by_density_of_states_microvolt_per_K": {"300 K": [603, 405, 214, 65], "600 K": [704, 506, 309, 130], "900 K": [766, 568, 371, 184]}, "seebeck_coefficient_by_axis_microvolt_per_K": {"a": {"300 K": [679, 481, 286, 115], "600 K": [772, 574, 376, 189], "900 K": [821, 623, 425, 231]}, "c": {"300 K": [615, 416, 219, 35], "600 K": [694, 496, 298, 114], "900 K": [750, 552, 355, 166]}}, "conductivity_over_relaxation_time_1e18_per_ohm_m_s": {"300 K": [0.0058, 0.057, 0.56, 4.6], "600 K": [0.0043, 0.043, 0.42, 3.8], "900 K": [0.0035, 0.035, 0.35, 3.2]}, "conductivity_over_relaxation_time_by_axis_1e18_per_ohm_m_s": {"a": {"300 K": [0.0073, 0.073, 0.72, 6.3], "600 K": [0.0058, 0.058, 0.58, 5.3], "900 K": [0.0049, 0.049, 0.48, 4.6]}, "c": {"300 K": [0.0027, 0.027, 0.25, 1.1], "600 K": [0.0012, 0.012, 0.11, 0.77], "900 K": [0.00071, 0.0071, 0.069, 0.54]}}, "fermi_level_below_the_valence_band_top_eV": {"300 K": [-0.14, -0.08, -0.02, 0.07], "600 K": [-0.34, -0.22, -0.1, 0.04], "900 K": [-0.57, -0.39, -0.21, -0.02]}, "conductivity_mass_in_electron_masses": {"300 K": [4.9, 4.9, 5.0, 6.2], "600 K": [6.6, 6.6, 6.7, 7.4], "900 K": [8.1, 8.1, 8.2, 8.7]}, "seebeck_mass_in_electron_masses": {"300 K": [3.9, 3.9, 3.9, 3.9], "600 K": [4.1, 4.1, 4.1, 4.2], "900 K": [4.1, 4.1, 4.1, 4.1]}, "highest_power_factor_over_relaxation_time_1e10_W_per_m_K2_s": {"300 K": 5.9, "600 K": 13, "900 K": 17}, "doping_at_that_power_factor_per_cm3": {"300 K": 5e+20, "600 K": 1e+21, "900 K": 1e+21}, "seebeck_coefficient_at_that_power_factor_microvolt_per_K": {"300 K": 158, "600 K": 184, "900 K": 228}, "gap_of_these_bands_eV": 2.67}, "ground_state": {"method": "r²SCAN", "program": "dft", "energy_above_hull_meV_per_atom": 28, "magnetic_order": "none"}, "notes_on_the_results": {"notes": ["The bands have a gap of 2.67 eV, against a gap of 2.81 eV without spin–orbit coupling.", "Within 0.3 eV of their top, the valence bands have maxima at Γ (one valley) and at Γ (one valley, 0.23 eV lower).", "The highest power factor is sought among the dopings of 10¹⁷ to 10²¹ per cm³ that give the coefficient the carriers' own sign, and leave the Fermi level within 0.5 eV of the gap. At 600 and 900 K it is still rising at one of those limits."]}, "run_times": {"this_property": ["r²SCAN+SOC single point with band energies, 3 runs (12 atoms, 75 k-points): from 4 s (bands at 3 k-points) to 28 s (bands at 52 k-points) on 16 vCPUs, summing to 40 s.", "BoltzTraP2, band interpolation and Boltzmann transport (12 atoms, 7 bands, 82 irreducible k-points): 5 s on 4 vCPUs (Intel Xeon).", "BoltzTraP2, band interpolation and search for valleys (12 atoms, 7 bands, 82 irreducible k-points): 2 s on 4 vCPUs (Intel Xeon).", "Together these used 11 vCPU-minutes."]}}